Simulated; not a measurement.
{"formula": "La3Si2", "space_group": "P4/mbm", "property": "relaxed structure and ground state", "method": {"name": "optB86b-vdW", "program": "VASP 6.6.1", "in_general": "The crystal is relaxed with density functional theory in VASP, a plane-wave PAW code, using optB86b-vdW, a nonlocal van der Waals functional, with spin. DFT starts from a learned potential's guess (PET-MAD or PET-OMat) where that lies near the starting structure, and from the starting structure too where the guess goes far. A few collinear magnetic orders are tried wherever a moment survives, and the relaxation keeps the starting symmetry unless such an order lowers it. All this is at 0 K, for perfectly ordered crystals, without zero-point energy, spin–orbit coupling or a Hubbard U. VASP gives the energies, forces and stresses, and our own optimiser moves the atoms and the cell, with the stress corrected for the finite cutoff."}, "structure": {"cell": {"a": 7.879, "c": 4.403}, "sites": [["La", "2a", 0, 0, 0], ["La", "4h", 0.1769, 0.6769, 0.5], ["Si", "4g", 0.3901, 0.8901, 0]], "relaxed_in": "optB86b-vdW", "starting_structure": "a calculated one from the Materials Project", "before_relaxation": {"space_group": "P4/mbm", "cell": {"a": 7.956, "c": 4.459}, "sites": [["La", "2a", 0, 0, 0], ["La", "4h", 0.1759, 0.6759, 0.5], ["Si", "4g", 0.391, 0.891, 0]]}}, "values": {"volume_Å3_per_atom": 27.33, "density_g_per_cm3": 5.75, "formation_energy_eV_per_atom": -0.653, "band_gap_eV": 0.0, "magnetic_order": "none"}, "notes_on_the_results": {"notes": ["Relaxed La₃Si₂: space group P4/mbm, 10 atoms in the primitive cell, 27.33 Å³ per atom, 5.75 g/cm³", "Neighbours: La1 has 4 Si at 3.19 Å and 8 La at 3.64 Å. La2 has 6 Si (4 at 3.20 and 2 at 3.24 Å) and 5 La (4 at 3.64 and 1 at 3.94 Å). Si has 1 Si at 2.45 Å and 8 La (2 at 3.19, 4 at 3.20 and 2 at 3.24 Å).", "Formation energy: −0.653 eV per atom, from double hcp La (space group P6_3/mmc) and Si (space group Fd-3m).", "Magnetism: no moments. No lower state came from starting with parallel or opposed spins.", "Band gap (optB86b-vdW): none, so it is a metal. The density of states at the Fermi level, averaged over about 0.1 eV, is 1.27 per eV per atom."]}, "run_times": {"this_calculation": ["VASP, optB86b-vdW single point, 8 runs (10 atoms): from 57 s (80 k-points, light settings) to 3.1 min (80 k-points, spin-polarised, light settings) on 16 vCPUs, summing to 13 min.", "VASP, optB86b-vdW single point, 3 runs (20 atoms, 54 k-points, spin-polarised, light settings): 3.1 to 4.2 min each on 32 vCPUs, summing to 11 min.", "The learned potential PET-OMat, finite-difference Hessian to precondition DFT's relaxation (10 atoms): 10 s on 4 vCPUs (AMD EPYC).", "VASP, optB86b-vdW relaxation (10 atoms, 72 k-points, 4 steps): 3.8 min on 16 vCPUs (AMD EPYC).", "VASP, optB86b-vdW single point with band energies (10 atoms, 160 k-points, bands at 54 k-points): 3.6 min on 16 vCPUs (AMD EPYC).", "Together these used 11 vCPU-hours."]}}